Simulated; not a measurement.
{"formula": "La(CO3)F", "space_group": "P-62m", "property": "spin–orbit splittings at the band edges", "method": {"name": "r²SCAN with spin–orbit coupling", "program": "dft", "known_error": "In our tests on 11 semiconductors with no atom heavier than tellurium, r²SCAN's split-off energies were typically 5% under the measured ones (in Carrier and Wei, arXiv:cond-mat/0403409), while its gaps are usually too narrow, and its spin splittings have had only one test against measurement (Sakano et al., arXiv:1205.3005)."}, "notes": ["The bands, and so the gap, were made self-consistent with spin–orbit coupling, with no atom moved.", "The remaining notes are on the crystal's structure and ground state.", "The gap in r²SCAN is typically 20 to 30% too narrow, by our tests."], "values": {"r²SCAN_gap_without_the_coupling_eV": 4.85, "r²SCAN_gap_with_the_coupling_eV": 4.77, "valence_top_at": "M", "conduction_bottom_at": "Γ", "valence_spin_splitting_meV": 0, "valence_spin_splitting_coefficient_α_eV_Å": "under 0.05", "conduction_spin_splitting_meV": 0, "conduction_spin_splitting_coefficient_α_eV_Å": "under 0.05"}, "structure": {"cell": {"a": 7.255, "c": 4.922}, "sites": [["La", "3f", 0.3272, 0, 0], ["C", "3g", 0.6014, 0, 0.5], ["O", "3g", 0.423, 0, 0.5], ["O", "6i", 0.6851, 0, 0.2714], ["F", "1a", 0, 0, 0], ["F", "2c", "1/3", "2/3", 0]], "relaxed_in": "r²SCAN", "starting_structure": "a calculated one from the Materials Project"}, "ground_state": {"method": "r²SCAN", "program": "dft", "energy_above_hull_meV_per_atom": 0, "magnetic_order": "none"}, "notes_on_the_results": {"notes": ["Without the coupling, the valence edge at M has three levels within 58 meV. With it, the second pair of levels there lies 55 meV lower than the first, and the third 58 meV lower. The closest fit to one threefold level has a split-off energy of under 1 meV. That doesn't count as a value, since unrelated levels can fit so small an energy by chance.", "Without the coupling, the conduction edge isn't a threefold level that lies clear of the other bands, so it gets no split-off energy.", "Spins at the valence edge: the band's two branches lie within 1 meV of each other. Near M they have no splitting that is linear in k, or one with a coefficient under 0.05 eV Å.", "Spins at the conduction edge: the band's two branches lie within 1 meV of each other. Near Γ they have no splitting that is linear in k, or one with a coefficient under 0.05 eV Å."]}, "run_times": {"this_property": ["r²SCAN+SOC single point with band energies (18 atoms, 80 k-points, with a search for the band edges): 58 s on 16 vCPUs (AMD EPYC)."]}}